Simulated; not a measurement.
{"formula": "Ba2B6O9(OH)4", "space_group": "P2_1", "property": "the band gap in LAK, TASK, mTASK or HLE17, semilocal stand-ins for a hybrid", "method": {"name": "a meta-GGA made for gaps, starting from the crystal as relaxed in r²SCAN", "program": "VASP 6.6.1", "settings": {"functional": "mTASK"}, "run_in": "mTASK", "in_general": "Each meta-GGA is self-consistent on the ground state's structure and magnetic order, without spin–orbit coupling. Against measured gaps, our mean signed errors for s–p semiconductors and for insulators over 4.5 eV were: TASK +0.1 and −0.5 eV, mTASK +0.4 and +0.5, LAK −0.2 and −2.4, HLE17 −0.3 and −1.7, and r²SCAN −0.6 and −2.5. All were low for oxides with empty d shells, and TASK averaged −0.7 in oxides and fluorides. VASP gives the levels, and our own scripts find the band edges. Any check in GPAW calls Libxc through a wrapper of our own for LAK and HLE17, and makes some of its PAW files afresh."}, "values": {"band_gap_in_mTASK_in_eV": 8.75, "excess_of_the_least_direct_gap_over_the_band_gap_in_mTASK_in_eV": 0}, "structure": {"cell": {"a": 6.837, "b": 8.721, "c": 8.474, "beta": 100.68}, "sites": [["Ba", "2a", 0.1952, 0, 0.2822], ["Ba", "2a", 0.2458, 0.1397, 0.7638], ["H", "2a", 0.184, 0.8017, 0.6051], ["H", "2a", 0.3228, 0.5477, 0.7381], ["H", "2a", 0.3789, 0.8387, 0.0062], ["H", "2a", 0.4416, 0.2692, 0.2095], ["B", "2a", 0.0721, 0.3544, 0.0574], ["B", "2a", 0.0955, 0.3638, 0.3667], ["B", "2a", 0.1403, 0.6344, 0.0527], ["B", "2a", 0.355, 0.5699, 0.4089], ["B", "2a", 0.367, 0.463, 0.9636], ["B", "2a", 0.4577, 0.2935, 0.4526], ["O", "2a", 0.0083, 0.5158, 0.0344], ["O", "2a", 0.0375, 0.2944, 0.2075], ["O", "2a", 0.063, 0.7747, 0.0794], ["O", "2a", 0.0823, 0.8736, 0.5573], ["O", "2a", 0.162, 0.5273, 0.3614], ["O", "2a", 0.2507, 0.2705, 0.4657], ["O", "2a", 0.2669, 0.465, 0.7924], ["O", "2a", 0.2802, 0.337, 0.039], ["O", "2a", 0.3351, 0.6137, 0.0411], ["O", "2a", 0.4087, 0.7232, 0.4078], ["O", "2a", 0.4171, 0.9459, 0.0173], ["O", "2a", 0.4879, 0.721, 0.6908], ["O", "2a", 0.4973, 0.962, 0.5481]], "relaxed_in": "r²SCAN", "starting_structure": "a measured one from the Crystallography Open Database"}, "notes_on_the_results": {"notes": ["Band gap in mTASK, by VASP, on the structure that r²SCAN gave: 8.75 eV, direct, at Γ.", "Band gap in r²SCAN itself, by our DFT code in the ground state: 6.06 eV, direct, at Γ."]}, "run_times": {"this_calculation": ["VASP, mTASK ground state and band-edge search (50 atoms, 24 k-points): 32 min on 16 vCPUs (AMD EPYC)."]}}